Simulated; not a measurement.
{"formula": "SrZn5", "space_group": "Pnma", "property": "surface energy and work function", "of": {"face": "(0 0 1)", "termination": "Zn, with Zn at 0.28 Å and SrZn2 at 0.63 Å beneath it as cut"}, "method": {"name": "r²SCAN on a slab", "program": "dft", "known_error": "In our r²SCAN tests, work functions were 0.2 eV too low on average and up to 0.7 (37 faces of 16 crystals), and five elements' mean surface energies within 21% of measurement; compounds' are untested."}, "notes": ["The surface stress is rough: in our test on one face of a metal, it went from 0.8 to 1.9 N/m with the mesh and the thickness.", "The cut breaks 26.6 Sr–Zn (3.28 to 3.91 Å), 23.7 Zn–Zn (2.55 to 2.93 Å) and 3.0 Sr–Sr (3.95 Å) bonds per nm², for the two new faces together.", "The slab is bare and stoichiometric. A learned potential (PET-OMat) chose its cut and starting positions, from which r²SCAN relaxed it. A reconstruction may have been missed, and no other thickness was tried."], "caution": "Some of these results are doubtful; see the notes after them.", "structure": {"cell": {"a": 12.963, "b": 5.213, "c": 6.65}, "sites": [["Sr", "4c", 0.089, 0.25, 0.1407], ["Zn", "4c", 0.2877, 0.25, 0.8323], ["Zn", "4c", 0.2923, 0.25, 0.4495], ["Zn", "4c", 0.48, 0.25, 0.9071], ["Zn", "8d", 0.1446, -0.0002, 0.648]], "relaxed_in": "r²SCAN", "starting_structure": "a measured one from the Crystallography Open Database", "slab": {"atoms": 48, "thickness_A": 13.3, "surface_cell": {"a": 5.21, "b": 12.96, "gamma": 90.0}}}, "values": {"surface_energy_J_per_m2": 0.99, "work_function_eV": 3.43, "tensile_surface_stress_averaged_over_directions_N_per_m": 0.9, "outer_atoms_move_out_from_slab_middle_A": {"Zn": -0.21}}, "ground_state": {"method": "r²SCAN", "program": "dft", "energy_above_hull_meV_per_atom": 0, "magnetic_order": "none"}, "notes_on_the_results": {"notes": ["Another cut of this face, which the learned potential puts about as low or lower, wasn't calculated to the end or failed a check."]}, "run_times": {"this_property": ["The learned potential PET-OMat, first guess at the structure, which DFT may not use (24 atoms): 10 s on 4 vCPUs (AMD EPYC).", "The learned potential PET-OMat, screening and relaxations of candidate slabs, 3 runs (at most 112 atoms): from 54 s (1 face) to 4.3 min (12 faces) on 16 vCPUs (AMD EPYC), summing to 6.9 min.", "r²SCAN relaxation in a fixed cell (48 atoms, 21 k-points, cell with vacuum, 5 steps): 5 s on one H100 GPU.", "r²SCAN relaxation in a fixed cell, 4 runs (cell with vacuum): from 74 s (48 atoms, 21 k-points, 4 steps) to 4.4 min (48 atoms, 24 k-points, 5 steps) on 16 vCPUs (Intel Xeon), summing to 8.7 min.", "r²SCAN single point, 9 runs: from 61 s (24 atoms, 495 k-points) to 2.9 min (48 atoms, 55 k-points, cell with vacuum) on 16 vCPUs (Intel Xeon), summing to 16 min.", "Together these used 8.5 vCPU-hours and 5 s of an H100.", "These runs were for 5 cuts of its faces together."]}}